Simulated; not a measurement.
{"property": "capture of carriers at a defect's level", "host": "4H-SiC", "formula": "SiC", "space_group": "P6_3mc", "defect": "an interstitial Ti", "symbol": "Ti_i", "level": "(+1/0)", "series": ["Capture at the levels of Ti_i in 4H-SiC", "Capture at the (+1/0) level of Ti_i in 4H-SiC, alone and with a neighbouring defect", "Capture at the (+1/0) level of interstitials in 4H-SiC", "Capture at the (+1/0) level of interstitial Ti, in several hosts"], "method": "Every value is calculated by DFT, and not measured, in our plane-wave PAW DFT code. Each is under its method's name: the screened hybrid HSE06; DD-r²SCAN, which is r²SCAN with a share of 1/ε∞ = 0.151 of unscreened exact exchange; the middle-range hybrid HISS; or plain r²SCAN, whose gap is too narrow. The cell has 160 sites, on r²SCAN's lattice, with a shifted 2×2×2 k-mesh and smooth cutoffs centred on 390 eV (HSE06, DD-r²SCAN, HISS and r²SCAN). Each charge's start came from a search of many sites, shapes and spins in r²SCAN and HSE06. HSE06 relaxed those starts. To find two states that a downhill path joins, one charge's structure is then given the other charge and relaxed. Each method relaxed both states at those spins, and followed each along the line through the minima, with closed shells kept unpolarised. Lower electronic states were searched for at both minima's structures, and not at the other points. The points take a looser SCF tolerance than the default, which moved a test's energy by under 0.2 meV. Where the carrier leaves its orbital on the defect, the difference of the two curves is extended as a straight line. Levels have Kumagai and Oba's correction (Phys. Rev. B 89, 195205), and count from that method's own band edges. The ions beyond the cell are added, as a second vibration that a point charge displaces, to the relaxation energies, Huang–Rhys factors, light, barriers and cross-sections. Cross-sections follow Alkauskas, Yan and Van de Walle (Phys. Rev. B 90, 075202), on each method's anharmonic curves. All take HSE06's electron–phonon coupling with the bands within 26 meV of the edge, uncorrected for the cell's charge, and a point charge's Sommerfeld factor at HSE06's harmonic mean mass. That analysis is by our own code. There is no spin–orbit coupling, dispersion term, vibrational entropy or narrowing of the gap by vibrations.", "lab_check": {"result": "This kind missed most of the marks that were set before it was compared with measurements. Only its levels passed. The figures are HSE06's, mostly for Si, Ge and GaN, and no gate oxide or silicon nitride was checked.", "levels": "Passed in HSE06 and DD-r²SCAN, and missed in the other two. 55 of 57 were found, and missed by 0.13 eV on average (10% of the gap), and by up to 0.67. DD-r²SCAN's missed by 0.13, HISS's by 0.18 and r²SCAN's by 0.28. Differences within a host missed by 0.14 eV, which is 90% of their mean size, though those over 0.2 eV had the right sign in 93% of pairs. The only three in oxides (Ga₂O₃ and ZnO) were all about 0.4 eV too shallow (34 to 71% of their depth). HSE06's gaps of GaN and AlN are 8% too narrow, and the other hybrids' 5 to 16% too wide. Oxides' gaps may be further off.", "relaxation_energies": "Missed. 20 were too large by 0.17 eV on average (53% of the measured mean), as an offset and not a factor, and the other hybrids' were larger still. In GaN about 0.07 eV of that comes from how the measured ones are defined. Changes within a host were good to 28%, and those over 0.1 eV had the right sign in 96% of pairs. Ten phonon energies were 37% too low, largely as they leave out the ions beyond the cell.", "light": "Missed. All 16 energies were too low, by 0.45 eV on average (17%; DD-r²SCAN's missed by 12% and HISS's by 11%) and by up to 1.3 in ZnO, though changes over 0.2 eV within a host all had the right sign. Ten widths in GaN were within 11% on average, but their order was unreliable.", "cross_sections": "Missed badly. 30 of 44 got a value. The 16 that release under three times their relaxation energy were off by a median factor of 10, and by up to 10⁵. The other 14 were off by a median factor of about 6,000, and by up to 10¹⁰ or more, nearly all too low, as were all 7 at attractive centres.", "barriers": "Missed. The cross-sections' own had a value for only 11, which missed by 0.02 eV on average, or as much as their size. Of the 16 classical barriers on the curves, 8 were under 0.1 eV, and the rest were 0.12 to 2.3 eV. So a high barrier or a small cross-section here doesn't show that the real capture is slow."}, "known_error": "A random sample, of 69 levels of 25 defects, was repeated in HSE06 in a cell about twice as large, at one k-point. In gaps over 2 eV the levels moved by 0.3% of the gap on average, the relaxation energies by 1.5% of their mean and the barriers by 5% of theirs. In narrower gaps those were 1.3%, 7% and 27%, the last mostly in a few cases. Cross-sections typically moved under twofold, but at worst by over 10⁵ (in Ge). By the later, fuller set of those repeats, about one in nine distances between the minima, and one in seven Huang–Rhys factors, moved by 10% or more. Searching 26 crossings in all coordinates changed their barriers by about 20% of their mean, and lowered 5 by over 0.1 eV. In a small cell, VASP's HSE06 repeated 172 sums of the two relaxation energies to 0.3% of their mean in the wider gaps, and to 0.5% in the narrower. In one more it ended in another electronic state, and was 55% higher. A barrier that rests on an extended curve is rough. Searching 47 defects again, with three times the random moves, found a state that was over 0.1 eV lower at 5 of their 154 stable charges (3%), all in oxides.", "definitions": "Q is the mass-weighted distance along the straight line from the higher charge's minimum (x = 0) to the lower's (x = 1). A charge's relaxation energy is its energy at the other's structure above its own minimum. Its phonon energy is from the cell's curvature along Q about that minimum, and its Huang–Rhys factor counts the phonons in its relaxation. A barrier on the curves is the least classical energy at which the two states meet, with the carrier at its band's edge. Tunnelling or a crossing off the line can make a real activation energy far lower, and a repulsive centre's field adds to it. Marcus's is (released − λ)²/4λ, for the mean relaxation energy λ, where the two are within twofold. A capture is inverted if it releases more than the final charge's relaxation energy. Light's energies are vertical ones, between the level and that band's edge. They're given where they lie in the gap and both charges keep the carrier on the defect, and don't show that it glows. A width is at half height, for a Gaussian. It takes one vibration along the line for all those in the cell, and so is narrower than they would give wherever soft and stiff ones both take part. A cross-section is for direct capture by many phonons alone, into one final structure, and is the coefficient over √(3kT/m), with the density-of-states mass. It leaves out capture through excited or hydrogen-like states, other vibrations, Auger capture and light, so a real one can be far larger. The carrier is taken to be in its band, though many oxides trap holes by themselves. A host's atom between the sites, with an empty site beside it, has sometimes just swung aside by about 1 Å, with its bonds whole. A small v is a vacancy.", "notes_with_values_in_HSE06_unless_they_name_another_method": ["Some of these results are doubtful; see the notes after them."], "band_gap_eV": {"HSE06": 3.14, "DD-r²SCAN": 3.5, "HISS": 3.68, "r²SCAN": 2.61}, "level_above_valence_band_eV": {"HSE06": 2.8, "DD-r²SCAN": 3.0, "HISS": 3.33, "r²SCAN": 2.31}, "distance_between_the_minima_u½Å": {"HSE06": 0.75, "DD-r²SCAN": 0.77, "HISS": 0.79, "r²SCAN": 0.69}, "longest_move_of_an_atom_Å": {"HSE06": 0.06, "DD-r²SCAN": 0.07, "HISS": 0.07, "r²SCAN": 0.06}, "part_of_each_relaxation_energy_from_ions_beyond_the_cell_eV": 0.09, "states": [{"charge": 1, "net_spin_μB": 3, "structure_in_HSE06": "One Ti lies between the sites, with 6 C at 2.12 to 2.34 Å and 6 Si at 2.22 to 2.48 Å. Only an atom's twelve nearest neighbours are counted, and others may be as near as the last.", "relaxation_energy_eV": {"HSE06": 0.28, "DD-r²SCAN": 0.3, "HISS": 0.33, "r²SCAN": 0.25}, "phonon_energy_meV": {"HSE06": 54, "DD-r²SCAN": 54, "HISS": 56, "r²SCAN": 53}, "Huang_Rhys_factor": {"HSE06": 4.4, "DD-r²SCAN": 4.7, "HISS": 5.0, "r²SCAN": 3.8}}, {"charge": 0, "net_spin_μB": 2, "structure_in_HSE06": "One Ti lies between the sites, with 6 C at 2.13 to 2.37 Å and 6 Si at 2.20 to 2.47 Å. Only an atom's twelve nearest neighbours are counted, and others may be as near as the last.", "relaxation_energy_eV": {"HSE06": 0.25, "DD-r²SCAN": 0.27, "HISS": 0.29, "r²SCAN": 0.22}, "phonon_energy_meV": {"HSE06": 51, "DD-r²SCAN": 52, "HISS": 53, "r²SCAN": 50}, "Huang_Rhys_factor": {"HSE06": 3.9, "DD-r²SCAN": 4.2, "HISS": 4.5, "r²SCAN": 3.4}}], "electron_capture": {"reaction": "Ti_i(+1) + e⁻ → Ti_i(0)", "centre": "attractive", "energy_released_eV": {"HSE06": 0.34, "DD-r²SCAN": 0.5, "HISS": 0.35, "r²SCAN": 0.3}, "barrier_rests_on_an_extended_curve_in": "HSE06, DD-r²SCAN, HISS and r²SCAN", "barrier_on_the_curves_eV": {"HSE06": 0.01, "DD-r²SCAN": 0.07, "HISS": 0.0, "r²SCAN": 0.01}, "Marcus's_barrier_eV": {"HSE06": 0.0, "DD-r²SCAN": 0.04, "HISS": 0.0, "r²SCAN": 0.0}, "emitted_light_eV": {"HSE06": 0.09, "DD-r²SCAN": 0.24, "HISS": 0.06, "r²SCAN": 0.08}, "absorbed_light_that_frees_the_carrier_eV": {"HSE06": 0.62, "DD-r²SCAN": 0.81, "HISS": 0.67, "r²SCAN": 0.55}, "direct_multiphonon_cross_section_at_300_K_cm²": {"HSE06": 1.3e-14, "DD-r²SCAN": 6.1e-15, "HISS": 1.5e-14, "r²SCAN": 1.2e-14}, "its_range_among_the_hybrids_in_decades": 0.4, "in_HSE06": {"coupling_eV_per_u½Å": 0.034, "coupling_taken_at": "Ti_i(0)", "Sommerfeld_factor_at_300_K": 9.5, "coefficient_at_300_K_cm³_per_s": 2.6e-07, "cross_section_cm²": {"150 K": 2.6e-14, "450 K": 9.2e-15}, "its_activation_energy_near_300_K_eV": -0.02}}, "hole_capture": {"reaction": "Ti_i(0) + h⁺ → Ti_i(+1)", "centre": "neutral", "energy_released_eV": {"HSE06": 2.8, "DD-r²SCAN": 3.0, "HISS": 3.33, "r²SCAN": 2.31}, "barrier_on_the_curves_eV": {"HSE06": "over 2.5", "DD-r²SCAN": "over 2.5", "HISS": "over 2.5", "r²SCAN": "over 2.5"}, "Marcus's_barrier_eV": {"HSE06": "over 2.5", "DD-r²SCAN": "over 2.5", "HISS": "over 2.5", "r²SCAN": "over 2.5"}, "emitted_light_eV": {"HSE06": 2.52, "DD-r²SCAN": 2.7, "HISS": 3.01, "r²SCAN": 2.06}, "its_width_at_0_K_eV": {"HSE06": 0.35, "DD-r²SCAN": 0.36, "HISS": 0.37, "r²SCAN": 0.34}, "absorbed_light_that_frees_the_carrier_eV": {"HSE06": 3.05, "DD-r²SCAN": 3.26, "HISS": 3.62, "r²SCAN": 2.53}, "doubts_on_the_cross_section": "In HSE06 the capture releases over three times its relaxation energy, where one vibration gives far too little, and other routes usually take over.", "direct_multiphonon_cross_section_at_300_K_cm²": {"HSE06": "under 1e-24", "DD-r²SCAN": "under 1e-24", "HISS": "under 1e-24", "r²SCAN": "under 1e-24"}, "in_HSE06": {"coupling_eV_per_u½Å": 0.0078, "coupling_taken_at": "Ti_i(0)", "Sommerfeld_factor_at_300_K": 1.0}}, "agreement_between_methods": {"the_level_lies": {"in the gap's upper half": "HSE06, DD-r²SCAN, HISS and r²SCAN"}, "the_lower_barrier_on_the_curves_is": {"the electron's": "HSE06, DD-r²SCAN, HISS and r²SCAN"}, "the_electron's_capture_is": {"inverted": "HSE06, DD-r²SCAN, HISS and r²SCAN"}, "the_hole's_capture_is": {"inverted": "HSE06, DD-r²SCAN, HISS and r²SCAN"}, "range_of_λ_among_the_hybrids_as_percent_of_its_mean": 14}, "atoms_in_HSE06": {"orbital_that_takes_the_carrier": "By Löwdin's projections at x = 0.5 and one k-point, which can make like atoms differ, it has 46% on Ti1 (mostly d), 5% on C2 (mostly p) and 5% on C3 (mostly p), and 5% on the half of the atoms that is furthest from the defect.", "bonds_and_near_distances_that_change_most_Å_from_+1_to_0": ["Si4–Ti1 2.472 → 2.392", "Si1–C4 1.970 → 2.011", "Si5–C2 1.837 → 1.802", "Si1–C3 1.984 → 1.952", "C3–Si6 1.836 → 1.806", "C6–Ti1 2.341 → 2.369"], "columns": "atom | place at x = 0, in Å from the defect's middle | move to x = 1, in Å | moments at x = 0 and 1, in μB | Bader charges likewise", "nearest_atoms": ["Ti1 | 0.00 0.00 0.00 | 0.00 -0.01 0.01 | 1.45 0.90 | 1.00 0.84", "C1 | 0.00 1.87 1.00 | 0.01 0.00 0.01 | 0.12 0.10 | -2.82 -2.84", "C2 | -1.62 -0.94 1.00 | -0.05 0.01 0.00 | 0.12 0.07 | -2.82 -2.87", "C3 | 1.62 -0.93 1.00 | 0.05 0.02 0.00 | 0.12 0.07 | -2.82 -2.86", "Si1 | 1.73 -0.99 -0.98 | 0.02 0.03 0.03 | 0.10 0.07 | 2.71 2.68", "Si2 | 0.00 1.99 -0.98 | 0.01 -0.03 0.03 | 0.10 0.04 | 2.71 2.66", "Si3 | -1.72 -0.99 -0.98 | -0.02 0.02 0.02 | 0.10 0.08 | 2.71 2.70", "C4 | 0.00 -1.78 -1.51 | -0.01 0.01 0.01 | 0.04 0.03 | -2.76 -2.74", "C5 | -1.54 0.89 -1.51 | -0.02 -0.01 0.01 | 0.04 0.02 | -2.76 -2.77", "C6 | 1.54 0.89 -1.51 | 0.02 0.00 0.00 | 0.03 0.01 | -2.76 -2.78", "Si4 | 0.00 -1.84 1.66 | -0.01 0.04 -0.05 | 0.09 0.06 | 2.77 2.65", "Si5 | -3.12 -1.80 1.62 | -0.01 0.00 0.00 | 0.03 0.02 | 2.89 2.90", "Si6 | 3.12 -1.79 1.63 | 0.01 0.00 0.00 | 0.03 0.02 | 2.89 2.90"]}, "curves_in_HSE06": {"columns": "x | Q in u½Å | the cell's energy in eV above its own minimum, of Ti_i(+1) | of Ti_i(0). Brackets mark a point that the curve leaves out, as one charge's electrons are changing their state there or before it, and a dash one that wasn't obtained.", "points": ["-3.81 | -2.85 | 2.592 | –", "-2.77 | -2.07 | 1.393 | –", "-1.79 | -1.34 | 0.593 | –", "-0.85 | -0.64 | 0.137 | (0.433)", "0.00 | 0.00 | 0.000 | 0.161", "0.25 | 0.19 | 0.012 | 0.093", "0.50 | 0.37 | 0.048 | 0.042", "0.75 | 0.56 | 0.109 | 0.011", "1.00 | 0.75 | 0.195 | 0.000", "1.91 | 1.43 | 0.725 | 0.149", "2.82 | 2.10 | 1.605 | 0.615", "3.71 | 2.77 | 2.829 | 1.414", "4.61 | 3.45 | 4.467 | 2.615"]}, "host_crystal": {"primitive_cell_Å": ["3.0779 0.0000 0.0000", "-1.5390 2.6655 0.0000", "0.0000 0.0000 10.0772"], "supercell_matrix": [[0, 4, 0], [2, -1, -1], [-5, -2, 0]], "nearest_image_Å": 12.3, "means_over_directions_in_r²SCAN": {"optical_permittivity": 6.64, "static_permittivity": 10.0, "mean_longitudinal_optical_phonon_meV": 121}, "masses_of_one_band_and_valley_in_HSE06": {"electron": {"density_of_states": 0.35, "harmonic_mean": 0.34}, "hole": {"density_of_states": 1.6, "harmonic_mean": 0.68}}}, "notes_on_the_results": {"notes_with_values_in_HSE06_unless_they_name_another_method": ["In the search for starts Ti_i(0) had another spin within 0.1 eV, so its spin is undecided."]}, "run_times": ["HSE06 relaxation and search for lower electronic states in our DFT code, 3 runs (161 atoms): 33 to 50 s each on one H100.", "HSE06 in our DFT code: both charges' relaxations, the points of both curves, and the searches for lower electronic states (161 atoms): 265 s on one H100.", "HSE06 relaxation of the perfect supercell, and band edges in the primitive cell, in our DFT code (160 atoms): 12 s on one H200.", "HSE06 electron–phonon couplings with the band edges in our DFT code (161 atoms): 89 s on one H100.", "DD-r²SCAN in our DFT code: both charges' relaxations, the points of both curves, and the searches for lower electronic states (161 atoms): 333 s on one H100.", "DD-r²SCAN relaxation of the perfect supercell, and band edges in the primitive cell, in our DFT code (160 atoms): 15 s on one H100.", "HISS in our DFT code: both charges' relaxations, the points of both curves, and the searches for lower electronic states (161 atoms): 325 s on one H100.", "HISS relaxation of the perfect supercell, and band edges in the primitive cell, in our DFT code (160 atoms): 33 s on one H200.", "r²SCAN in our DFT code: both charges' relaxations, the points of both curves, and the searches for lower electronic states (161 atoms): 1,357 s on 32 vCPUs (AMD EPYC 9755).", "r²SCAN relaxation of the perfect supercell, and band edges in the primitive cell, in our DFT code (160 atoms): 17 s on 32 vCPUs (AMD EPYC)."]}